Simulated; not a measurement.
{"material": "amorphous Mg₀.₅Y₀.₅O₀.₉₁N₀.₂₃ on monolayer WS₂", "family": "amorphous insulators on monolayer channels", "design": {"channel": "WS2", "host": "Y", "guest": "Mg", "share": 0.5, "nitrogen": 0.2}, "what": "one cell of amorphous Mg₀.₅Y₀.₅O₀.₉₁N₀.₂₃", "formula": "Mg26Y26N12O47", "method": "Quenched from the melt with the learned potential PET-MAD, which also gave the vibrations, and relaxed with its cell in r²SCAN (our DFT code). The gap with vibrations is from one snapshot, so its difference from the gap at rest is noisy. A gap is at Γ. It passes over one filled level for every 20 anions, and up to as many empty ones that are spread over fewer than ten atoms. The optical permittivity is from r²SCAN in VASP.", "check_against_measurements": {"summary": "This method failed its check, against 20 barriers for holes by photoemission on MoS₂ and WS₂ of one or more layers. A change of insulator was 1.31 eV off (root mean square), where 0.5 was allowed and predicting no change gives 1.28. The values were 1.0 eV off, and the worst, one each of TiO₂ and ZnO, 2.5 eV. Three changes of channel on silica were 0.95 eV off, against 0.57. Six conduction edges by internal photoemission were from 0.4 eV too low to 1.4 eV too high. These figures are from before hydrogen was tethered to the anions in the melt. The channel's gap, which the barrier for electrons subtracts, is unchecked, as are the density, the permittivity and the bonds.", "properties": {}}, "caveats": ["By our own rule, a cell is partly crystallised if its cations' strongest Bragg peak is over half a perfect crystal's. Glassy ones have 0.15 to 0.4 of it, and some lie between.", "The hybrid's gaps of these glasses can miss those of real films by about 2 eV either way. Silica's is 9.9 eV against a measured 8.9 (Afanas'ev and Stesmans, 2000)."], "quench_ps": 13.8, "partly_crystallised": false, "density_g_cm3": 4.136, "optical_permittivity_zz": 3.938, "gap_ev": {"r2scan": 2.772, "hse06": 3.491, "dielectric_dependent_pbe0": 4.234, "dielectric_dependent_pbe0_with_vibrations": 4.034}, "cations": {"Mg": {"anions_around": 4.231, "median_bond_angstrom": 2.021}, "Y": {"anions_around": 5.731, "median_bond_angstrom": 2.296}}, "largest_force_left_ev_angstrom": 0.046, "structure_from_learned_potential": {"lattice_angstrom": [[11.601, 0.0, 0.0], [0.0, 11.601, 0.0], [0.0, 0.0, 11.601]], "sites_fractional": [["Mg", 0.1685, 0.8821, 0.5777], ["O", 0.5142, 0.9194, 0.4611], ["N", 0.6012, 0.627, 0.6005], ["Y", 0.1284, 0.2714, 0.9384], ["Y", 0.1179, 0.381, 0.2699], ["Y", 0.4246, 0.9062, 0.7863], ["Y", 0.5465, 0.0454, 0.2803], ["N", 0.7233, 0.4164, 0.4925], ["O", 0.964, 0.1918, 0.8764], ["O", 0.1705, 0.0642, 0.8995], ["Y", 0.1146, 0.917, 0.2563], ["N", 0.2337, 0.7347, 0.252], ["Mg", 0.4753, 0.0638, 0.5449], ["O", 0.7731, 0.8403, 0.2226], ["Mg", 0.2219, 0.0904, 0.7281], ["O", 0.912, 0.9592, 0.8294], ["O", 0.3319, 0.8367, 0.9719], ["O", 0.5255, 0.3161, 0.8133], ["Y", 0.7124, 0.978, 0.8331], ["Y", 0.3898, 0.6494, 0.96], ["Y", 0.8341, 0.2302, 0.0002], ["O", 0.047, 0.5541, 0.2411], ["O", 0.382, 0.0704, 0.6858], ["O", 0.708, 0.1636, 0.8818], ["O", 0.8531, 0.9816, 0.5712], ["O", 0.0072, 0.0547, 0.3375], ["Mg", 0.6204, 0.8137, 0.5515], ["Y", 0.7072, 0.283, 0.7321], ["Mg", 0.3221, 0.8485, 0.1398], ["O", 0.6378, 0.3078, 0.0686], ["Y", 0.4128, 0.5817, 0.5906], ["N", 0.9018, 0.6423, 0.0307], ["Y", 0.1907, 0.3939, 0.5891], ["Y", 0.6164, 0.6956, 0.7873], ["Mg", 0.9029, 0.5296, 0.1644], ["Mg", 0.1532, 0.5398, 0.8626], ["Y", 0.9008, 0.3466, 0.4864], ["Mg", 0.0167, 0.64, 0.6788], ["Mg", 0.1785, 0.8681, 0.8963], ["O", 0.2422, 0.9949, 0.1517], ["N", 0.7454, 0.4636, 0.8174], ["O", 0.0377, 0.7648, 0.5643], ["N", 0.8675, 0.2314, 0.6329], ["Mg", 0.9783, 0.1718, 0.22], ["O", 0.3087, 0.3967, 0.2504], ["Y", 0.4437, 0.3495, 0.1284], ["Mg", 0.8769, 0.8166, 0.5971], ["Mg", 0.6143, 0.4106, 0.9277], ["O", 0.7693, 0.7781, 0.4663], ["O", 0.2404, 0.8882, 0.7373], ["O", 0.5635, 0.7261, 0.9899], ["Mg", 0.8339, 0.7146, 0.3226], ["Mg", 0.8821, 0.495, 0.9311], ["O", 0.3174, 0.2784, 0.968], ["Mg", 0.1375, 0.0948, 0.4483], ["O", 0.6487, 0.0313, 0.1167], ["N", 0.609, 0.867, 0.7217], ["Mg", 0.9836, 0.342, 0.7379], ["N", 0.9933, 0.4744, 0.6072], ["O", 0.906, 0.0808, 0.095], ["O", 0.469, 0.4787, 0.981], ["O", 0.1168, 0.0425, 0.6042], ["Y", 0.9306, 0.7746, 0.8913], ["Mg", 0.0105, 0.0264, 0.9646], ["O", 0.4552, 0.1645, 0.1434], ["Y", 0.7789, 0.5409, 0.6422], ["O", 0.2813, 0.7272, 0.5511], ["Y", 0.7265, 0.7033, 0.0944], ["O", 0.0316, 0.426, 0.88], ["Mg", 0.3813, 0.3894, 0.8529], ["Mg", 0.748, 0.1129, 0.5446], ["N", 0.4967, 0.0305, 0.9154], ["Y", 0.5574, 0.3045, 0.485], ["Y", 0.3298, 0.0878, 0.0202], ["O", 0.1423, 0.2574, 0.723], ["O", 0.3918, 0.3926, 0.5256], ["Mg", 0.4972, 0.1566, 0.7708], ["O", 0.7547, 0.857, 0.9718], ["Mg", 0.318, 0.5571, 0.3128], ["Mg", 0.3327, 0.2925, 0.3879], ["O", 0.8509, 0.7024, 0.7227], ["Mg", 0.5471, 0.9007, 0.0458], ["N", 0.7542, 0.572, 0.2514], ["Mg", 0.5838, 0.1493, 0.0183], ["O", 0.9825, 0.7927, 0.3214], ["O", 0.7174, 0.0874, 0.3758], ["O", 0.2266, 0.5685, 0.0127], ["O", 0.1971, 0.5078, 0.4264], ["Y", 0.6233, 0.5643, 0.398], ["O", 0.0574, 0.8621, 0.0246], ["O", 0.8522, 0.3982, 0.0749], ["Y", 0.7327, 0.373, 0.231], ["O", 0.1684, 0.2634, 0.4282], ["O", 0.469, 0.8837, 0.2073], ["O", 0.4171, 0.6929, 0.7751], ["N", 0.1039, 0.7007, 0.8225], ["Y", 0.9675, 0.0859, 0.7001], ["O", 0.9175, 0.3147, 0.2974], ["N", 0.6022, 0.1693, 0.6189], ["Mg", 0.7932, 0.9569, 0.1057], ["O", 0.4465, 0.1664, 0.4056], ["O", 0.2184, 0.9377, 0.4172], ["Mg", 0.2485, 0.7199, 0.7226], ["O", 0.5573, 0.3972, 0.3002], ["Y", 0.8453, 0.9499, 0.3775], ["O", 0.4441, 0.631, 0.3968], ["Y", 0.1017, 0.6737, 0.0989], ["O", 0.2803, 0.4912, 0.744], ["Y", 0.3716, 0.8151, 0.3902], ["Y", 0.1061, 0.6703, 0.408], ["O", 0.0903, 0.2584, 0.1253]]}, "structure_after_r2scan": {"lattice_angstrom": [[11.842, 0.086, -0.111], [0.086, 11.575, 0.093], [-0.111, 0.093, 11.319]], "sites_fractional": [["Mg", 0.1662, 0.8831, 0.576], ["O", 0.5124, 0.9173, 0.4574], ["N", 0.5968, 0.6295, 0.5995], ["Y", 0.1292, 0.2708, 0.9381], ["Y", 0.1235, 0.3773, 0.27], ["Y", 0.4211, 0.9087, 0.7857], ["Y", 0.5468, 0.0408, 0.2816], ["N", 0.7168, 0.4152, 0.5025], ["O", 0.9644, 0.1967, 0.8765], ["O", 0.1684, 0.0644, 0.8978], ["Y", 0.1083, 0.9145, 0.2457], ["N", 0.2322, 0.7338, 0.2482], ["Mg", 0.4797, 0.0603, 0.5451], ["O", 0.7773, 0.8405, 0.222], ["Mg", 0.2215, 0.0921, 0.7242], ["O", 0.9153, 0.9632, 0.8318], ["O", 0.3317, 0.8373, 0.9703], ["O", 0.5253, 0.3195, 0.8063], ["Y", 0.7158, 0.979, 0.8165], ["Y", 0.3901, 0.6497, 0.9696], ["Y", 0.8332, 0.2335, 0.9965], ["O", 0.0505, 0.5504, 0.2435], ["O", 0.3795, 0.0753, 0.6804], ["O", 0.7088, 0.1601, 0.8806], ["O", 0.852, 0.9825, 0.5765], ["O", 0.0072, 0.0517, 0.3363], ["Mg", 0.622, 0.8129, 0.5497], ["Y", 0.707, 0.2856, 0.726], ["Mg", 0.3173, 0.8516, 0.1389], ["O", 0.6404, 0.3044, 0.0682], ["Y", 0.4095, 0.5783, 0.5874], ["N", 0.9029, 0.6435, 0.0335], ["Y", 0.1885, 0.3936, 0.5909], ["Y", 0.6049, 0.6961, 0.7923], ["Mg", 0.9049, 0.5271, 0.1715], ["Mg", 0.158, 0.5369, 0.8672], ["Y", 0.8956, 0.3568, 0.4864], ["Mg", 0.0174, 0.6388, 0.6855], ["Mg", 0.1781, 0.8715, 0.8964], ["O", 0.2396, 0.9985, 0.1521], ["N", 0.7466, 0.4611, 0.8199], ["O", 0.041, 0.7654, 0.5694], ["N", 0.867, 0.2342, 0.6309], ["Mg", 0.9751, 0.1738, 0.2218], ["O", 0.3099, 0.3944, 0.2503], ["Y", 0.4462, 0.349, 0.131], ["Mg", 0.8834, 0.817, 0.5991], ["Mg", 0.6138, 0.4099, 0.9257], ["O", 0.7733, 0.7797, 0.4713], ["O", 0.2413, 0.8873, 0.735], ["O", 0.5624, 0.7273, 0.9947], ["Mg", 0.8362, 0.7137, 0.3282], ["Mg", 0.8836, 0.498, 0.9324], ["O", 0.3157, 0.2794, 0.9645], ["Mg", 0.1397, 0.0919, 0.4416], ["O", 0.6441, 0.0229, 0.117], ["N", 0.6007, 0.8668, 0.7212], ["Mg", 0.9818, 0.3447, 0.7391], ["N", 0.9961, 0.4784, 0.6046], ["O", 0.9017, 0.0806, 0.0963], ["O", 0.4721, 0.4785, 0.9797], ["O", 0.115, 0.0435, 0.6008], ["Y", 0.9334, 0.7783, 0.8948], ["Mg", 0.0109, 0.0302, 0.9675], ["O", 0.4587, 0.1645, 0.143], ["Y", 0.7723, 0.5495, 0.6444], ["O", 0.2792, 0.7235, 0.5493], ["Y", 0.7308, 0.705, 0.0934], ["O", 0.033, 0.4299, 0.8825], ["Mg", 0.383, 0.3904, 0.8517], ["Mg", 0.7516, 0.1164, 0.5404], ["N", 0.4918, 0.0339, 0.9139], ["Y", 0.5558, 0.3017, 0.4837], ["Y", 0.332, 0.0907, 0.0212], ["O", 0.1379, 0.2573, 0.7233], ["O", 0.3956, 0.3884, 0.5287], ["Mg", 0.4971, 0.158, 0.7684], ["O", 0.7562, 0.8562, 0.9633], ["Mg", 0.313, 0.5593, 0.3065], ["Mg", 0.3332, 0.29, 0.3927], ["O", 0.8583, 0.7022, 0.726], ["Mg", 0.542, 0.9008, 0.0454], ["N", 0.7563, 0.5715, 0.2564], ["Mg", 0.5856, 0.1466, 0.0167], ["O", 0.9832, 0.7907, 0.323], ["O", 0.7194, 0.0886, 0.3707], ["O", 0.2341, 0.5616, 0.0207], ["O", 0.2035, 0.5076, 0.4292], ["Y", 0.6185, 0.5624, 0.3954], ["O", 0.0609, 0.865, 0.0322], ["O", 0.8504, 0.3999, 0.0765], ["Y", 0.7331, 0.3715, 0.2295], ["O", 0.1736, 0.26, 0.4283], ["O", 0.4628, 0.884, 0.2061], ["O", 0.4147, 0.6894, 0.7793], ["N", 0.1073, 0.701, 0.833], ["Y", 0.9714, 0.0895, 0.6996], ["O", 0.9151, 0.3149, 0.2989], ["N", 0.6068, 0.1604, 0.6199], ["Mg", 0.7891, 0.9581, 0.0995], ["O", 0.449, 0.1661, 0.404], ["O", 0.2158, 0.9337, 0.4137], ["Mg", 0.2474, 0.7179, 0.725], ["O", 0.5597, 0.3983, 0.297], ["Y", 0.8485, 0.9512, 0.3751], ["O", 0.4405, 0.6283, 0.3914], ["Y", 0.1038, 0.6692, 0.0961], ["O", 0.2776, 0.4912, 0.7433], ["Y", 0.3677, 0.815, 0.3896], ["Y", 0.1092, 0.6702, 0.4127], ["O", 0.0885, 0.2552, 0.1277]]}, "run_times": ["r²SCAN and HSE06 on the channel in our DFT code, 2 runs (3 to 12 atoms): 22 to 28 s each on 16 vCPUs (AMD EPYC, Intel Xeon).", "melt, quench and vibrations of the glass with PET-MAD, 6 runs (111 atoms): 2,197 to 2,276 s each on 4 vCPUs (AMD EPYC).", "r²SCAN relaxation of the glass in our DFT code, 6 runs (111 atoms): 124 to 615 s each on 16 vCPUs (AMD EPYC, Intel Xeon).", "levels of the glass in our DFT code, once with HSE06 and twice with dielectric-dependent PBE0, 6 runs (111 atoms): 266 to 409 s each on 16 vCPUs (AMD EPYC).", "melt and quench of the film with PET-MAD, 16 runs (136 atoms): 1,553 to 2,861 s each on 4 vCPUs (AMD EPYC).", "relaxation of the sheet on the film with PET-MAD and D3, 16 runs (172 atoms): 192 to 574 s each on 4 vCPUs (AMD EPYC, Intel Xeon).", "r²SCAN+rVV10 relaxation of the stack in our DFT code, 16 runs (172 atoms): 74 to 234 s each on 16 vCPUs (AMD EPYC)."]}